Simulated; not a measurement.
{"molecule": "MoBr2(CO)4", "what": "How dibromotetracarbonylmolybdenum ionises, takes up an electron and breaks into ions, in the gas", "formula": "C4Br2MoO4", "ligands": {"CO": "carbonyl"}, "about": "Each species is calculated as one molecule in vacuum, in its lowest form found. Molecules are chosen to fill series, and some have never been made.", "series": ["The ions of MBr2(CO)4, in the gas", "The ions of MoBrₙ(CO)4, in the gas", "The ions of MoBr2(CO)ₙ, in the gas", "Ions by the loss of Br from MBr2(CO)4, in the gas", "Ions by the loss of Br from MoBr2(CO)ₙ, in the gas", "Ions by the loss of CO from MBr2(CO)4, in the gas", "Ions by the loss of CO from MoBrₙ(CO)4, in the gas", "Ions by the loss of CO from MoBr2(CO)ₙ, in the gas"], "method": {"program": "PySCF 2.15.1, with density fitting. Our own code converges most of its orbitals, by direct minimisation, moves the atoms, and does some of its sums in a faster order.", "structures": "Relaxed in ωB97X-D3(BJ) and def2-TZVP (def2-SVP on C and H past 12 atoms), with core potentials beyond Kr, and with diffuse s and p functions for an anion. Differences of its forces gave the harmonic vibrations. Hirshfeld's charges and spins rest on spherical, spin-restricted Hartree–Fock atoms in their ground configurations, with fractional fillings.", "search": "A neutral's shapes, conformers and spins were searched with the learned potential OrbMol-v2, and then with DFT. Each ion was relaxed in its likely spins, first in def2-SVP, from the neutral's structure, from forms that the potential proposed and, with up to 8 atoms, from stretched and bent ones. It's the lowest form that any start reached, even if its bonds changed. Other isomers weren't searched for, and may lie lower.", "energies": "Differences of single points on those structures, with all electrons and scalar relativity (X2C), in x2c-TZVPPall with diffuse s, p and d functions (on H, x2c-TZVPall with a diffuse s). Each electronic state is the lowest found in ωB97X-D3(BJ), and the other methods start from it. Open shells are unrestricted, and so is a singlet where that was found to lower it. The main method is ωB97M-V, whose VV10 term is added after convergence, and B2GP-PLYP is a double hybrid. Each species has the spin that is lowest in ωB97M-V, unless all three other functionals put another lower. PBE0, and r²SCAN more so, tend to spread a hole or an extra electron too widely, which makes such ions too stable. An anion counts only if it holds its electron, in ωB97M-V and at its own structure, since the energy of one that doesn't depends on the basis.", "shared_terms": "Every method's value includes the same spin–orbit shift, from two-component X2C with Boettger's screening, in a split-valence basis, with 30% exact and 70% non-collinear Slater exchange, whose spin part is scaled where a transition metal's spin would otherwise change. In tests that scaling itself lowered a state by up to 0.14 eV (2% of an ionisation energy), and which states had it isn't recorded. The shift can also miss much of a degenerate level's lowering, which matters most in small radicals of heavy metals. Adiabatic values and thresholds are for 0 K, with the same unscaled zero-point energies. Vertical ones have none. An affinity is positive where the anion lies below the neutral.", "neutrals_whose_search_was_refined_in_PBE0-D3(BJ)_in_dft": ["CO"]}, "checks_against_measurements": ["On 24 measured vertical ionisation energies of transition metals' compounds (d⁰ and d¹⁰ halides and oxides, metallocenes and two carbonyls), ωB97M-V is off by a mean of 0.22 eV (2.3%), which passes the limit of 5% that was set beforehand, as do its trends. It had no case like this one, so this counts as unchecked.", "On 23 measured adiabatic ionisation energies of transition metals' compounds (small oxides, carbonyls, Cp compounds and three monofluorides), ωB97M-V is off by a mean of 0.22 eV (2.9%), which passes the limit of 5% that was set beforehand, as do its trends. It had no case like this one, so this counts as unchecked.", "On 36 measured adiabatic electron affinities of transition metals' compounds (mostly oxides and carbonyls, with only two halides), ωB97M-V is off by a mean of 0.20 eV (9.8%), which passes the limit of 12% that was set beforehand, as do its trends. It had no case like this one, so this counts as unchecked.", "On 14 measured vertical detachment energies (two thirds of them of metal halides' closed-shell anions), ωB97M-V is off by a mean of 0.13 eV (2.7%), but that is too few to judge. It gave no value for 1 more. Its mean signed error is -2.0%, and its largest is 0.22 eV. Its differences between related molecules are 17% off, and 5 of the 5 that are clearly not zero have the right sign. The other methods' mean errors are PBE0-D3(BJ) 11.1% on 14, r²SCAN-D4 15.0% on 14, B2GP-PLYP-D3(BJ) 5.4% on 14, CCSD(T) 1.2% on 14.", "On 16 measured thresholds of dissociative ionisation (of halomethanes, three hydrides and three carbonyls), ωB97M-V is off by a mean of 0.25 eV (2.1%), which passes the limit of 3% that was set beforehand, as do its trends. It had no case like this one, so this counts as unchecked.", "Vertical affinities and the other thresholds have no check of their own."], "check_of_the_search": "120 of these molecules, of up to 25 atoms, were drawn at random and calculated again from other starts, with twice the search. Of 63 main-group ones, 59 kept their ionisation energies and adiabatic affinity within 0.05 eV (about 0.5% of an ionisation energy), and in 1 a value changed by over 0.2 eV or only one search found the ion. Of 57 with a transition metal, 54 kept their ionisation energies and adiabatic affinity within 0.05 eV (about 0.5% of an ionisation energy), and in none a value changed by over 0.2 eV or only one search found the ion.", "check_in_a_second_code": "Psi4 1.11 repeated ωB97M-V's single points for 56 small molecules drawn at random, from its own first guess and with no search for the electronic state. Of 99 adiabatic ionisation energies and affinities, 88 agree within 0.02 eV (about 0.2% of an ionisation energy, or 1% of an affinity), and 9 differ by over 0.1 eV. In 8 of those Psi4's total energies are the higher, as they would be if it stopped in a higher state. The median difference is 0.3 meV. ", "doubts": ["Some of these results are doubtful; see the notes after them."], "ionisation": {"vertical_ionisation_energy": {"eV": {"ωB97M-V": 8.19, "PBE0-D3(BJ)": 8.16, "r²SCAN-D4": 8.09, "B2GP-PLYP-D3(BJ)": 7.97}, "agreement": "They agree on its sign, and span 0.22 eV (3% of ωB97M-V's).", "of_which_eV": {"spin–orbit": -0.1}}, "adiabatic_ionisation_energy": {"eV": {"ωB97M-V": 7.99, "PBE0-D3(BJ)": 8.05, "r²SCAN-D4": 8.07, "B2GP-PLYP-D3(BJ)": 7.87}, "agreement": "They agree on its sign, and span 0.20 eV (3% of ωB97M-V's).", "of_which_eV": {"zero-point": 0.0, "spin–orbit": -0.06}}, "the_ion's_relaxation_from_the_neutral's_structure_in_ωB97M-V_eV": -0.24, "the_orbital_that_is_emptied_in_ωB97M-V": {"percent_on": {"Mo 4d": 60, "Br 4p": 32}, "rms_radius_Å": 1.9, "without_that_electron_it_is_a": "doublet"}}, "attachment": {"vertical_electron_affinity": {"eV": {"ωB97M-V": 2.37, "PBE0-D3(BJ)": 2.48, "r²SCAN-D4": 2.5, "B2GP-PLYP-D3(BJ)": 2.56}, "agreement": "They agree on its sign, and span 0.19 eV (8% of ωB97M-V's).", "of_which_eV": {"spin–orbit": 0.04}}, "adiabatic_electron_affinity": {"eV": {"ωB97M-V": 3.01, "PBE0-D3(BJ)": 3.26, "r²SCAN-D4": 3.38, "B2GP-PLYP-D3(BJ)": 3.39}, "agreement": "They agree on its sign, and span 0.38 eV (13% of ωB97M-V's).", "of_which_eV": {"zero-point": 0.0, "spin–orbit": -0.01}}, "anion's_vertical_detachment_energy": {"eV": {"ωB97M-V": 3.85, "PBE0-D3(BJ)": 3.87, "r²SCAN-D4": 3.82, "B2GP-PLYP-D3(BJ)": 4.03}, "agreement": "They agree on its sign, and span 0.21 eV (5% of ωB97M-V's).", "of_which_eV": {"spin–orbit": -0.02}}, "the_ion's_relaxation_from_the_neutral's_structure_in_ωB97M-V_eV": -0.69, "the_extra_electron's_orbital_in_the_relaxed_anion_in_ωB97M-V": {"percent_on": {"Mo 4d": 55, "Br 4p": 19, "O 2p": 13, "C 2p": 10}, "rms_radius_Å": 2.1, "without_that_electron_it_is_a": "triplet"}}, "breaking": {"a_threshold_is": "The least energy that an electron has to bring, for two parts at rest in their lowest forms. An ion can appear later than that, since no barrier or rate of breaking is calculated, and attachment happens only at the molecule's resonances, which aren't calculated either. A negative threshold means that the step gives out energy. To break a bond into neutrals or an ion pair, an electron usually has to excite the molecule first, which can take several eV more than the energy given. Only the breaks that are listed were calculated, and another, such as one within a ligand or the loss of H2 or HX, may need less.", "breaks": [{"parts": [{"species": "MoBr(CO)4", "name": "bromotetracarbonylmolybdenum", "spins": {"MoBr(CO)4": "doublet", "MoBr(CO)4⁺": "singlet", "MoBr(CO)4⁻": "singlet"}, "in_ωB97M-V_eV": {"adiabatic ionisation energy": 7.91, "adiabatic electron affinity": 3.3}}, {"species": "Br", "name": "bromine atom", "spins": {"Br": "doublet", "Br⁺": "triplet", "Br⁻": "singlet"}, "in_ωB97M-V_eV": {"adiabatic ionisation energy": 11.71, "adiabatic electron affinity": 3.23}}], "thresholds": [{"bond dissociation energy at 0 K": "MoBr2(CO)4 → MoBr(CO)4 + Br", "eV": {"ωB97M-V": 2.65, "PBE0-D3(BJ)": 2.54, "r²SCAN-D4": 2.5, "B2GP-PLYP-D3(BJ)": 2.48}, "agreement": "They agree on its sign, and span 0.17 eV (6% of ωB97M-V's).", "of_which_eV": {"zero-point": -0.02, "spin–orbit": -0.15}}, {"dissociative ionisation": "e⁻ + MoBr2(CO)4 → MoBr(CO)4⁺ + Br + 2 e⁻", "eV": {"ωB97M-V": 10.56, "PBE0-D3(BJ)": 10.51, "r²SCAN-D4": 10.52, "B2GP-PLYP-D3(BJ)": 10.41}, "agreement": "They agree on its sign, and span 0.15 eV (1% of ωB97M-V's).", "of_which_eV": {"zero-point": 0.02, "spin–orbit": -0.15}, "dissociation_energy_of_MoBr2(CO)4⁺_into_these_in_ωB97M-V_eV": 2.58}, {"dissociative ionisation": "e⁻ + MoBr2(CO)4 → MoBr(CO)4 + Br⁺ + 2 e⁻", "eV": {"ωB97M-V": 14.36, "PBE0-D3(BJ)": 14.29, "r²SCAN-D4": 14.31, "B2GP-PLYP-D3(BJ)": 14.15}, "agreement": "They agree on its sign, and span 0.21 eV (1% of ωB97M-V's).", "of_which_eV": {"zero-point": -0.02, "spin–orbit": -0.2}, "dissociation_energy_of_MoBr2(CO)4⁺_into_these_in_ωB97M-V_eV": 6.38}, {"dissociative attachment": "e⁻ + MoBr2(CO)4 → MoBr(CO)4⁻ + Br", "eV": {"ωB97M-V": -0.65, "PBE0-D3(BJ)": -1.0, "r²SCAN-D4": -1.12, "B2GP-PLYP-D3(BJ)": -1.28}, "agreement": "They agree on its sign, and span 0.63 eV (97% of ωB97M-V's).", "of_which_eV": {"zero-point": 0.0, "spin–orbit": -0.14}, "dissociation_energy_of_MoBr2(CO)4⁻_into_these_in_ωB97M-V_eV": 2.37}, {"dissociative attachment": "e⁻ + MoBr2(CO)4 → MoBr(CO)4 + Br⁻", "eV": {"ωB97M-V": -0.58, "PBE0-D3(BJ)": -0.72, "r²SCAN-D4": -0.83, "B2GP-PLYP-D3(BJ)": -0.76}, "agreement": "They agree on its sign, and span 0.25 eV (43% of ωB97M-V's).", "of_which_eV": {"zero-point": -0.02, "spin–orbit": 0.01}, "dissociation_energy_of_MoBr2(CO)4⁻_into_these_in_ωB97M-V_eV": 2.44}, {"ion pair": "e⁻ + MoBr2(CO)4 → MoBr(CO)4⁺ + Br⁻ + e⁻", "eV": {"ωB97M-V": 7.33, "PBE0-D3(BJ)": 7.24, "r²SCAN-D4": 7.19, "B2GP-PLYP-D3(BJ)": 7.18}, "agreement": "They agree on its sign, and span 0.15 eV (2% of ωB97M-V's).", "of_which_eV": {"zero-point": 0.02, "spin–orbit": 0.01}}]}, {"parts": [{"species": "MoBr2(CO)3", "name": "dibromotricarbonylmolybdenum", "spins": {"MoBr2(CO)3": "singlet", "MoBr2(CO)3⁺": "doublet", "MoBr2(CO)3⁻": "doublet"}, "in_ωB97M-V_eV": {"adiabatic ionisation energy": 8.01, "adiabatic electron affinity": 3.21}}, {"species": "CO", "name": "carbon monoxide", "spins": {"CO": "singlet", "CO⁺": "doublet"}, "in_ωB97M-V_eV": {"adiabatic ionisation energy": 14.21}, "notes": ["No form of CO⁻ was found that holds its electron and lies less than 1 eV above CO, in ωB97X-D3(BJ) and without zero-point energy."]}], "thresholds": [{"bond dissociation energy at 0 K": "MoBr2(CO)4 → MoBr2(CO)3 + CO", "eV": {"ωB97M-V": 1.17, "PBE0-D3(BJ)": 1.14, "r²SCAN-D4": 1.07, "B2GP-PLYP-D3(BJ)": 0.97}, "agreement": "They agree on its sign, and span 0.20 eV (17% of ωB97M-V's).", "of_which_eV": {"zero-point": -0.05, "spin–orbit": 0.0}}, {"dissociative ionisation": "e⁻ + MoBr2(CO)4 → MoBr2(CO)3⁺ + CO + 2 e⁻", "eV": {"ωB97M-V": 9.18, "PBE0-D3(BJ)": 9.42, "r²SCAN-D4": 9.44, "B2GP-PLYP-D3(BJ)": 9.19}, "agreement": "They agree on its sign, and span 0.26 eV (3% of ωB97M-V's).", "of_which_eV": {"zero-point": -0.08, "spin–orbit": -0.02}, "dissociation_energy_of_MoBr2(CO)4⁺_into_these_in_ωB97M-V_eV": 1.19}, {"dissociative ionisation": "e⁻ + MoBr2(CO)4 → MoBr2(CO)3 + CO⁺ + 2 e⁻", "eV": {"ωB97M-V": 15.38, "PBE0-D3(BJ)": 15.11, "r²SCAN-D4": 14.91, "B2GP-PLYP-D3(BJ)": 15.0}, "agreement": "They agree on its sign, and span 0.47 eV (3% of ωB97M-V's).", "of_which_eV": {"zero-point": -0.04, "spin–orbit": 0.0}, "dissociation_energy_of_MoBr2(CO)4⁺_into_these_in_ωB97M-V_eV": 7.4}, {"dissociative attachment": "e⁻ + MoBr2(CO)4 → MoBr2(CO)3⁻ + CO", "eV": {"ωB97M-V": -2.05, "PBE0-D3(BJ)": -2.16, "r²SCAN-D4": -2.28, "B2GP-PLYP-D3(BJ)": -2.36}, "agreement": "They agree on its sign, and span 0.31 eV (15% of ωB97M-V's).", "of_which_eV": {"zero-point": -0.07, "spin–orbit": 0.01}, "dissociation_energy_of_MoBr2(CO)4⁻_into_these_in_ωB97M-V_eV": 0.97}, {"ion pair": "e⁻ + MoBr2(CO)4 → MoBr2(CO)3⁻ + CO⁺ + e⁻", "eV": {"ωB97M-V": 12.17, "PBE0-D3(BJ)": 11.82, "r²SCAN-D4": 11.55, "B2GP-PLYP-D3(BJ)": 11.67}, "agreement": "They agree on its sign, and span 0.62 eV (5% of ωB97M-V's).", "of_which_eV": {"zero-point": -0.06, "spin–orbit": 0.01}}]}], "notes": ["In ωB97M-V the lowest dissociative ionisation here is e⁻ + MoBr2(CO)4 → MoBr2(CO)3⁺ + CO + 2 e⁻, at 9.18 eV. It's the lowest in the other methods too.", "In ωB97M-V the lowest dissociative attachment here is e⁻ + MoBr2(CO)4 → MoBr2(CO)3⁻ + CO, at -2.05 eV. It's the lowest in the other methods too."]}, "structures": [{"species": "MoBr2(CO)4", "spin": "triplet", "⟨S²⟩_in_ωB97M-V": 2.01, "spins_relaxed": ["singlet", "triplet", "quintet"], "electronic_energies_of_other_low_spins_over_this_one_eV": {"singlet": {"ωB97M-V": 0.24, "PBE0-D3(BJ)": 0.22, "r²SCAN-D4": 0.21, "B2GP-PLYP-D3(BJ)": 0.21, "note": "This is a mixture of spins (⟨S²⟩ is 1.01 in ωB97M-V), so the pure singlet's gap may differ much. It's probably about twice as large."}}, "starts_relaxed": {"by the learned potential": 42, "by DFT": 4}, "in_ωB97X-D3(BJ)": {"parts": [{"part": "Mo", "count": 1, "Hirshfeld_charge_e": 0.3, "Hirshfeld_spin": 1.35}, {"part": "Br", "count": 2, "distances_Å": {"Mo–Br": 2.495}, "Hirshfeld_charge_e": -0.24, "Hirshfeld_spin": 0.21}, {"part": "CO", "count": 4, "distances_Å": {"Mo–C": 2.109}, "Hirshfeld_charge_e": 0.05, "Hirshfeld_spin": 0.05}], "angles_degrees": {"Br–Mo–Br": [180], "Br–Mo–C": [90], "C–Mo–C": [90, 180]}, "zero_point_energy_eV": 0.927, "atoms_Å": "Mo 0.000 0.000 0.000; Br -0.460 -0.238 2.441; Br 0.460 0.237 -2.441; C 0.342 -2.076 -0.137; O 0.525 -3.186 -0.210; C 2.043 0.312 0.418; O 3.135 0.481 0.643; C -2.043 -0.311 -0.418; O -3.135 -0.479 -0.642; C -0.342 2.076 0.137; O -0.524 3.186 0.210"}}, {"species": "MoBr2(CO)4⁺", "spin": "doublet", "⟨S²⟩_in_ωB97M-V": 0.76, "spins_relaxed": ["doublet", "quartet"], "starts_relaxed": {"by the learned potential": 32, "by DFT": 6}, "in_ωB97X-D3(BJ)": {"parts": [{"part": "Mo", "count": 1, "Hirshfeld_charge_e": 0.44, "Hirshfeld_spin": 0.68}, {"part": "Br", "count": 2, "distances_Å": {"Mo–Br": 2.393}, "Hirshfeld_charge_e": -0.01, "Hirshfeld_spin": 0.13}, {"part": "CO", "count": 4, "distances_Å": {"Mo–C": 2.152}, "Hirshfeld_charge_e": 0.14, "Hirshfeld_spin": 0.02}], "angles_degrees": {"Br–Mo–Br": [180], "Br–Mo–C": [90], "C–Mo–C": [86, 94, 180]}, "zero_point_energy_eV": 0.931, "atoms_Å": "Mo 0.000 0.000 0.000; Br -0.446 -0.217 2.341; Br 0.453 0.221 -2.340; C 0.273 -2.130 -0.148; O 0.400 -3.239 -0.229; C 2.072 0.378 0.435; O 3.147 0.591 0.662; C -2.073 -0.379 -0.435; O -3.148 -0.589 -0.662; C -0.273 2.129 0.148; O -0.398 3.238 0.230"}}, {"species": "MoBr2(CO)4⁻", "spin": "doublet", "⟨S²⟩_in_ωB97M-V": 0.75, "spins_relaxed": ["doublet", "quartet"], "starts_relaxed": {"by the learned potential": 24, "by DFT": 4}, "in_ωB97X-D3(BJ)": {"parts": [{"part": "Mo", "count": 1, "Hirshfeld_charge_e": 0.22, "Hirshfeld_spin": 0.58}, {"part": "Br", "count": 2, "distances_Å": {"Mo–Br": 2.608}, "Hirshfeld_charge_e": -0.38, "Hirshfeld_spin": 0.08}, {"part": "CO", "count": 2, "distances_Å": {"Mo–C": 2.047}, "Hirshfeld_charge_e": -0.09, "Hirshfeld_spin": 0.0}, {"part": "CO", "count": 2, "distances_Å": {"Mo–C": 2.001}, "Hirshfeld_charge_e": -0.14, "Hirshfeld_spin": 0.13}], "angles_degrees": {"Br–Mo–Br": [100], "Br–Mo–C": [87, 88, 89, 173], "C–Mo–C": [86, 92, 175]}, "zero_point_energy_eV": 0.931, "atoms_Å": "Mo 0.000 0.000 0.000; Br 0.683 1.868 1.687; Br 2.312 -1.135 -0.409; C -0.276 -1.261 1.588; O -0.442 -1.965 2.469; C 0.432 1.296 -1.524; O 0.663 2.011 -2.381; C -0.754 -1.340 -1.281; O -1.221 -2.092 -2.011; C -1.868 0.702 0.159; O -2.950 1.076 0.225"}}], "notes_on_the_results": {"doubts": ["ωB97M-V lies 0.36 eV outside the other functionals' range for e⁻ + MoBr2(CO)4 → MoBr(CO)4⁻ + Br (and over 0.3 eV for 1 more threshold), so the main value is unsure. In smaller compounds of transition metals where it did so, CCSD(T) usually lay towards the others.", "The triplet of MoBr(CO)4⁺ lies too close to its singlet to be sure of its spin.", "The methods disagree on the spin of MoBr2(CO)3: the triplet is lower in ωB97M-V, by up to 0.08 eV. The relaxed MoBr2(CO)3 is taken as the singlet in every method."]}, "run_times": ["search over shapes, conformers and spins, with the learned potential OrbMol-v2, 3 runs (9 to 11 atoms): 24 to 46 s each on 4 vCPUs (Intel Xeon).", "ωB97X-D3(BJ) relaxations of a neutral species, with its vibrations, and its single points in four functionals and with spin–orbit coupling, and its ions at that structure, its Hartree–Fock orbitals and its dipole in small fields, in PySCF (11 atoms): 4,110 s on 16 vCPUs (AMD EPYC).", "search over the ions' shapes, conformers and spins, with the learned potential OrbMol-v2, 3 runs (9 to 11 atoms): 54 to 70 s each on 4 vCPUs (AMD EPYC, Intel Xeon).", "ωB97X-D3(BJ) relaxations of a cation, with its vibrations, and its single points in four functionals and with spin–orbit coupling, in PySCF (11 atoms): 3,726 s on 16 vCPUs (AMD EPYC).", "ωB97X-D3(BJ) relaxations of an anion, with its vibrations, and its single points in four functionals and with spin–orbit coupling, in PySCF (11 atoms): 3,609 s on 16 vCPUs (Intel Xeon).", "ωB97X-D3(BJ) relaxations of a neutral species, with its vibrations, and its single points in four functionals and with spin–orbit coupling, and its ions at that structure, its Hartree–Fock orbitals and its dipole in small fields, in PySCF, 2 runs (9 to 10 atoms): 3,498 to 3,928 s each on 8 vCPUs (AMD EPYC).", "ωB97X-D3(BJ) relaxations of a cation, with its vibrations, and its single points in four functionals and with spin–orbit coupling, in PySCF, 2 runs (9 to 10 atoms): 4,192 to 4,434 s each on 8 vCPUs (AMD EPYC).", "ωB97X-D3(BJ) relaxations of an anion, with its vibrations, and its single points in four functionals and with spin–orbit coupling, in PySCF, 2 runs (9 to 10 atoms): 3,054 to 6,241 s each on 8 vCPUs (AMD EPYC).", "ωB97X-D3(BJ) relaxations of a neutral species, with its vibrations, and its single points in four functionals and with spin–orbit coupling, and its ions at that structure, its Hartree–Fock orbitals and its dipole in small fields, in PySCF, 2 runs (1 to 2 atoms): 18 to 21 s each on 4 vCPUs (AMD EPYC).", "ωB97X-D3(BJ) relaxations of a cation, with its vibrations, and its single points in four functionals and with spin–orbit coupling, in PySCF, 2 runs (1 to 2 atoms): 17 to 26 s each on 4 vCPUs (AMD EPYC).", "ωB97X-D3(BJ) relaxations of an anion, with its vibrations, and its single points in four functionals and with spin–orbit coupling, in PySCF (1 atoms): 22 s on 4 vCPUs (AMD EPYC).", "ωB97X-D3(BJ) relaxations of an anion, in PySCF (2 atoms): 14 s on 4 vCPUs (AMD EPYC)."]}